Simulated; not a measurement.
{"step": "CH3C(C)OH* → CH3C(C)O* + H*", "face": "Ir(111)", "about": "Part of a network of reactions for the thermal atomic layer deposition of Ir on itself. The slab was cut from the crystal at rev-vdW-DF2's lattice (a = 3.859 Å), and is 11.1 Å thick, with its lowest 67% of atoms held. In rev-vdW-DF2's tests of this slab with Cl, CO and an adatom, a finer k-mesh than the energies' moved an energy of adsorption by up to 0.02 eV (1.0%), a wider cell (where the site was the same) by 0.05 eV (2.3%), and more held layers by 0.06 eV (2.9%), where the percentages are of those energies' mean size.", "method": "Plane-wave PAW DFT in our DFT code. rev-vdW-DF2 made the structures and vibrations, from starts that learned potentials proposed, and r²SCAN+rVV10, optB88-vdW and RPBE are single points on those structures. optB88-vdW is close kin to rev-vdW-DF2, so their agreement shows little, and RPBE has no dispersion, so it binds large fragments too weakly. A star marks what is adsorbed. Each fragment is alone in its cell on a clean face, where a film that grows is crowded and rough. Energies are electronic, with no zero-point energy unless they say so. The slab is Ir96, with its lowest 64 atoms held, in a cell of 1.03 nm² by 30 Å, with a dipole correction. Its k-mesh is 2×2 shifted for structures and 3×3 shifted for energies, which are extrapolated from a Gaussian smearing of 0.2 eV. Each energy had a search for lower electronic states. rev-vdW-DF2's also tested for a magnet, and the other methods have spin only where it found one. Wavenumbers are with the slab held still, so by the reduced mass the stretch of a bond to one of its atoms is too low, by up to about half where that atom is much the lighter. Reactants and products are each at their lowest found, and apart, from runs that aren't among those timed here. Atoms count as bonded within 1.22 times the sum of their covalent radii plus 0.1 Å, and hollows of different stacking aren't told apart.", "search": "The learned potential PET-MAD began 18 scans and 40 guesses with the bonds half made, and refined the lowest, which it also tried at 24 other places. DFT tried 3 of the lowest paths, and a lower one may exist. Moves between sites and conformers are taken to be faster than the step. One calculator jumped between all these structures, which is the likely cause of any warning on its trajectory's energy.", "known_errors": ["Against 15 barriers of small molecules on Ru, Rh, Ir and NiAl, derived from measurements (three are those of functionals that match molecular beams, one of them RPBE), the mean absolute error was 0.41 eV (46% of the mean size) in rev-vdW-DF2, 0.50 (55%) in r²SCAN+rVV10, 0.35 (39%) in optB88-vdW and 0.16 (18%) in RPBE. On average rev-vdW-DF2 put the 7 from the gas 0.56 eV (77%) too low, the 5 splittings on the surface 0.29 eV (31%) too low and the 3 recombinations 0.28 eV (22%) too high. In rev-vdW-DF2, 29 differences between them of over 0.2 eV (0.87 on average) were 58% off, and 86% had the right sign. So rev-vdW-DF2 missed our pass mark (0.2 eV and 25%, with differences under 50% off and 85% right in sign). RPBE met it. Trends between faces are barely tested. No measured case had a halogen, a precursor or a large ligand, or was on Mo or a silicide.", "A random 162 steps were searched again on PET-MAD alone, about three times as hard and from another seed. In rev-vdW-DF2 its top was over 0.1 eV lower (about 14% of a typical barrier) in 24, and that much higher in 11. Only 10 of the lower ones were converged saddles that lead to the products, and those were at most 0.5 eV lower.", "As a test of the program alone, VASP made r²SCAN+rVV10 single points on the same structures for 1099 steps of smaller fragments without spin. Its barriers differed from our DFT code's by a mean 0.004 eV (0.6% of their mean size), and by at most 0.03."], "outcome": "The top is a saddle that was converged on DFT's forces, with a negative curvature along its mode. DFT relaxations from its two sides gave the structures before and after it. Those could stop at 0.05 eV/Å, so either may be a shelf and no true minimum.", "top_above_the_reactants_eV": {"rev-vdW-DF2": 0.43, "r²SCAN+rVV10": 0.49, "optB88-vdW": 0.44, "RPBE": 0.38, "range": "0.11 eV, 25% of their mean size (0.06 eV without RPBE)"}, "reaction_energy_eV": {"rev-vdW-DF2": 0.22, "r²SCAN+rVV10": 0.2, "optB88-vdW": 0.16, "RPBE": 0.08, "range": "0.14 eV, 85% of their mean size (0.06 eV without RPBE)", "signs": "agree"}, "rates": {"about": "By transition-state theory, at kT/h over the highest in free energy of the top and the two sides, with no tunnelling, diffusion or count of equivalent paths. Where two fragments meet, a constant is per site, and is to be multiplied by both coverages. The adsorbate's atoms vibrate harmonically on a rigid slab, with imaginary modes and those under 50 cm⁻¹ raised to that, which understates the entropy of what is loosely bound.", "°C": [200, 300, 400], "forward": {"rev-vdW-DF2_zero_point_change_to_the_top_eV": -0.17, "rev-vdW-DF2_prefactor_over_the_top_at_300_°C_per_s": "1.6e+13", "log10_rate_constant_per_s": {"rev-vdW-DF2": [10.3, 10.9, 11.3], "r²SCAN+rVV10": [9.7, 10.4, 10.9], "optB88-vdW": [10.2, 10.8, 11.2], "RPBE": [10.9, 11.4, 11.7], "range": [1.2, 1.0, 0.8], "range_without_RPBE": [0.6, 0.5, 0.4]}}, "backward": {"rev-vdW-DF2_zero_point_change_to_the_top_eV": -0.02, "rev-vdW-DF2_prefactor_over_the_top_at_300_°C_per_s": "2.6e+12", "log10_rate_constant_per_s": {"rev-vdW-DF2": [10.4, 10.7, 11.0], "r²SCAN+rVV10": [9.6, 10.1, 10.4], "optB88-vdW": [9.7, 10.2, 10.5], "RPBE": [9.5, 10.0, 10.4], "range": [0.9, 0.7, 0.6], "range_without_RPBE": [0.8, 0.6, 0.6]}}}, "in_rev-vdW-DF2": {"apart": {"CH3C(C)OH*": "C to 3 Ir", "CH3C(C)O*": "C to 3 Ir", "H*": "H to 1 Ir"}, "along_the_path": {"before": {"eV_against_the_top_on_the_structures_mesh": -0.37, "parting_O7–H8_Å": 1.0, "bonded": "C to 3 Ir"}, "top": {"eV_against_the_top_on_the_structures_mesh": 0.0, "parting_O7–H8_Å": 1.36, "bonded": "C to 3 Ir; H to 1 Ir"}, "after": {"eV_against_the_top_on_the_structures_mesh": -0.21, "parting_O7–H8_Å": 2.19, "bonded": "C to 3 Ir; H to 1 Ir"}}, "at_the_top": {"bonds_to_the_slab_Å": {"C1–Ir(s)": [2.01, 2.01, 2.04], "H8–Ir(s)": [1.81]}, "own_bonds_Å": {"C1–C2": 1.45, "C2–C3": 1.49, "C3–H4": 1.1, "C3–H5": 1.1, "C3–H6": 1.1, "C2–O7": 1.26}, "bader_charge_e": -0.12, "bader_charges_e": {"C1": -0.39, "C2": 0.83, "C3": 0.02, "H4": 0.06, "H5": 0.06, "H6": 0.04, "O7": -1.02, "H8": 0.28}, "work_function_eV": {"clean": 5.75, "with_it": 5.12}, "d_band_centre_of_the_bonded_atoms_when_clean_eV": -2.13, "largest_move_of_a_slab_atom_Å": 0.16, "wavenumbers_cm-1": "1053i 35i 51 100 119 258 367 425 533 596 664 805 962 990 994 1212 1330 1344 1408 1428 1530 2953 3015 3049", "structure_Å": "C1 0.00 0.00 1.28; C2 0.13 -0.08 2.73; C3 -0.88 0.49 3.67; H4 -1.33 -0.33 4.25; H5 -0.37 1.16 4.38; H6 -1.66 1.03 3.13; O7 1.15 -0.68 3.15; H8 1.69 -0.99 1.93; Ir(s) -1.38 -0.84 0.07; Ir(s) 1.47 -0.85 0.14; Ir(s) 0.04 1.61 0.07"}}, "run_times": ["a search for a fragment's poses with the learned potential PET-MAD (104 atoms): 315 s on 16 vCPUs (AMD EPYC).", "a search for a step's saddles with the learned potential PET-MAD (104 atoms): 863 s on 16 vCPUs (AMD EPYC).", "rev-vdW-DF2 search for a saddle and its ends in our DFT code, with the learned potential PET-MAD choosing the steps (104 atoms): 871 s on 16 vCPUs (AMD EPYC).", "rev-vdW-DF2 relaxation of a slab in our DFT code (96 atoms): 58 s on 16 vCPUs (AMD EPYC).", "rev-vdW-DF2 single point on a slab in our DFT code, with a search for lower electronic states, 3 runs (96 to 104 atoms): 37 to 456 s each on 16 vCPUs (AMD EPYC).", "r²SCAN+rVV10 single point on a slab in our DFT code, with a search for lower electronic states, 2 runs (96 to 104 atoms): 276 to 298 s each on 16 vCPUs (AMD EPYC).", "optB88-vdW single point on a slab in our DFT code, with a search for lower electronic states, 2 runs (96 to 104 atoms): 70 to 83 s each on 16 vCPUs (AMD EPYC).", "RPBE single point on a slab in our DFT code, with a search for lower electronic states, 2 runs (96 to 104 atoms): 52 to 56 s each on 16 vCPUs (AMD EPYC).", "rev-vdW-DF2 force constants of an adsorbate by finite differences in our DFT code, 2 runs (104 atoms): 524 to 545 s each on 16 vCPUs (AMD EPYC)."]}